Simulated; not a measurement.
{"formula": "AlOBr", "space_group": "Pca2_1", "property": "effective masses", "method": {"name": "r²SCAN+rVV10 without spin–orbit coupling or phonons, as the bare bands' conductivity masses, averaged over each edge's carriers at 300 K", "program": "Our DFT code and BoltzTraP2 26.3.1", "known_error": "In our tests against HSE06 with spin–orbit coupling, r²SCAN's mean masses were 8% off for the electrons of 12 semiconductors and 13% off for the holes of nine, which were mostly too light."}, "notes": ["The layers lie in the ac plane.", "A carrier's mass is the harmonic mean over directions.", "The distance to the next band is the least at one k-point, among the states within 0.1 eV of the edge.", "The remaining notes are on the crystal's structure and ground state.", "The gap in r²SCAN+rVV10 is typically 20 to 30% too narrow, by our tests."], "structure": {"cell": {"a": 5.572, "b": 8.644, "c": 4.956}, "sites": [["Al", "4a", 0.0914, 0.0911, 0], ["O", "4a", 0.1278, 0.0353, 0.3456], ["Br", "4a", 0.0047, 0.6663, 0.3928]], "relaxed_in": "r²SCAN+rVV10", "starting_structure": "a calculated one from the Materials Project"}, "values": {"electron_mass_mₑ": 0.42, "electron_masses_by_direction_mₑ": {"along c": 0.4, "along b": 0.43, "along a": 0.43}, "electron_mass_within_layers_mₑ": 0.41, "electron_density_of_states_mass_mₑ": 0.41, "effective_density_of_conduction_states_at_300_K_per_cm3": 6.5e+18, "conduction_bottom_at": "Γ", "distance_to_the_next_conduction_band_eV": 2.45, "hole_mass_mₑ": 1.5, "hole_masses_by_direction_mₑ": {"along a": 0.87, "along c": 1.3, "along b": 9.9}, "hole_mass_within_layers_mₑ": 1.1, "hole_density_of_states_mass_mₑ": 2.6, "effective_density_of_valence_states_at_300_K_per_cm3": 1.1e+20, "valence_top_at": "Γ", "distance_to_the_next_valence_band_eV": 0.0}, "ground_state": {"method": "r²SCAN+rVV10", "program": "our DFT code", "energy_above_hull_meV_per_atom": 30, "magnetic_order": "none"}, "notes_on_the_results": {"notes": ["The remaining notes are on the crystal's structure and ground state.", "An estimate puts this formula's other structure higher. It rests on a stored DFT result in VASP's r²SCAN, shifted by a fit to the scale of our DFT code's r²SCAN+rVV10. Only the shift depends on a structure that a learned potential relaxed."]}, "run_times": {"this_property": ["Our DFT code, r²SCAN+rVV10 single point with band energies, 6 runs (12 atoms, 36 k-points): from 9 s (bands at 52 k-points) to 17 s (bands at 271 k-points) on 16 vCPUs (Intel Xeon), summing to 79 s.", "BoltzTraP2, band interpolation and Boltzmann transport (12 atoms, 5 bands, 640 irreducible k-points): 16 s on 4 vCPUs (AMD EPYC).", "Together these used 22 vCPU-minutes."]}}